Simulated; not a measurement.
{"formula": "IrPSeS3", "space_group": "C2/m", "property": "band gap under pressure", "method": {"name": "r²SCAN+rVV10, from cells of slightly less and more volume with the shape and atoms relaxed, at 0 K", "program": "dft", "known_error": "In our tests of r²SCAN on nine mostly stiff crystals without moments, the gap's dE/d ln V was on average 1.0 eV from the measured one and its dE/dP 7 meV per GPa, though a soft crystal's error per GPa can be many times that."}, "notes": ["Its molecules, chains or layers are only weakly bound to one another, so the modulus, and any slope per GPa, is rough.", "The slopes leave out spin–orbit coupling, which can change them.", "The remaining notes are on the crystal's structure and ground state.", "The gap in r²SCAN+rVV10 is typically 20 to 30% too narrow, by our tests."], "values": {"gap_slope_with_pressure_meV_per_GPa": -52.5, "gap_slope_with_log_volume_eV": 1.48, "least_direct_gap_slope_with_log_volume_eV": 1.2, "hydrostatic_bulk_modulus_GPa": 28.1}, "structure": {"cell": {"a": 11.474, "b": 7.393, "c": 5.896, "beta": 93.92}, "sites": [["Ir", "4g", 0, 0.2427, 0], ["P", "4i", 0.2068, 0, 0.8589], ["Se", "4i", 0.4001, 0, 0.7933], ["S", "4i", 0.1129, 0, 0.1641], ["S", "8j", 0.1431, 0.2364, 0.7251]], "relaxed_in": "r²SCAN+rVV10", "starting_structure": "a calculated one from the Open Quantum Materials Database"}, "ground_state": {"method": "r²SCAN+rVV10", "program": "dft", "energy_above_hull_meV_per_atom": 97, "band_gap_eV": 1.54, "band_gap_with_spin_orbit_eV": 1.53, "magnetic_order": "none"}, "notes_on_the_results": {"notes": ["With 2% less and more volume (steps of 0.02 in ln V), and the shape and atoms relaxed, the pressure changes by +0.62 and −0.50 GPa, which is a bulk modulus of 28.1 GPa. Each 1% of volume changes a by 0.10%, b by 0.07% and c by 0.83%, and the angles too.", "The r²SCAN+rVV10 gap changes by −32 meV when squeezed and by +27 meV when stretched, so dE/d ln V is 1.48 eV and dE/dP is −52.5 meV per GPa.", "The least direct gap changes by −27 meV when squeezed and by +21 meV when stretched, so its dE/d ln V is 1.20 eV and its dE/dP is −42.7 meV per GPa."]}, "run_times": {"this_property": ["r²SCAN+rVV10 relaxation in a fixed cell, 9 runs (12 atoms, 160 k-points): from 11 s (1 step) to 31 s (7 steps) on 16 vCPUs (AMD EPYC), summing to 3.0 min.", "r²SCAN+rVV10 single point with band energies, 3 runs (12 atoms, 36 k-points): from 6 s (bands at 48 k-points) to 8 s (bands at 54 k-points) on 16 vCPUs (AMD EPYC), summing to 20 s.", "Together these used 53 vCPU-minutes."]}}